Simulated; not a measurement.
{"formula": "NdPt2", "space_group": "Fd-3m", "property": "relaxed structure and ground state", "method": {"name": "vdW-DF-cx", "program": "VASP 6.6.1", "in_general": "The crystal is relaxed with density functional theory in VASP, a plane-wave PAW code, using vdW-DF-cx, a nonlocal van der Waals functional, with spin. DFT starts from a learned potential's guess (PET-MAD or PET-OMat) where that lies near the starting structure, and from the starting structure too where the guess goes far. A few collinear magnetic orders are tried wherever a moment survives, and the relaxation keeps the starting symmetry unless such an order lowers it. All this is at 0 K, for perfectly ordered crystals, without zero-point energy, spin–orbit coupling or a Hubbard U. VASP gives the energies, forces and stresses, and our own optimiser moves the atoms and the cell, with the stress corrected for the finite cutoff.", "caveats": ["Holding 4f in the core can leave false steps in formation energy against La and Lu, which keep it in the valence. We haven't measured them in vdW-DF-cx. A frozen 4f shell overstates the lanthanides' contraction. In our r²SCAN tests against measured cells, insulators' volumes were typically 2% too large with Pr or Nd and 1 to 2% too small with Dy to Tm, against 0.5% too large with Y, La or Lu.", "Our PAW files hold the 4f electrons of Nd in the core, as those of a trivalent ion, so its 4f moments and levels are left out unless a method treats that shell by name."]}, "notes": ["Nd is calculated as trivalent, with its 4f electrons held in the core, so their moment and levels are left out.", "Holding 4f in the core can leave false steps in formation energy against La and Lu, which keep it in the valence. We haven't measured them in vdW-DF-cx. A frozen 4f shell overstates the lanthanides' contraction. In our r²SCAN tests against measured cells, insulators' volumes were typically 2% too large with Pr or Nd and 1 to 2% too small with Dy to Tm, against 0.5% too large with Y, La or Lu."], "structure": {"origin_choice": 2, "cell": {"a": 7.71}, "sites": [["Nd", "8a", 0.125, 0.125, 0.125], ["Pt", "16d", 0.5, 0.5, 0.5]], "relaxed_in": "vdW-DF-cx", "starting_structure": "a measured one from the Crystallography Open Database", "before_relaxation": {"space_group": "Fd-3m", "origin_choice": 2, "cell": {"a": 7.694}, "sites": [["Nd", "8a", 0.125, 0.125, 0.125], ["Pt", "16d", 0.5, 0.5, 0.5]]}}, "values": {"volume_Å3_per_atom": 19.09, "density_g_per_cm3": 15.49, "formation_energy_eV_per_atom": -1.063, "band_gap_eV": 0.0, "magnetic_order_without_4f_moments": "none"}, "measured": ["Measured at an unlisted temperature: a = 7.694 Å (Compton and Matthias, Acta Crystallographica 12, 651, 1959; COD 2310887). The relaxed volume is 0.6% larger."], "notes_on_the_results": {"notes": ["Relaxed NdPt₂: space group Fd-3m, 6 atoms in the primitive cell, 19.09 Å³ per atom, 15.49 g/cm³", "Neighbours: Nd has 12 Pt at 3.20 Å and 4 Nd at 3.34 Å. Pt has 6 Pt at 2.73 Å and 6 Nd at 3.20 Å [icosahedron].", "Formation energy: −1.063 eV per atom, from double hcp Nd (space group P6_3/mmc) and fcc Pt (space group Fm-3m).", "Magnetism: no moments. No lower state came from starting with parallel spins. Nd's 4f moment is left out, since its 4f electrons are held in the core.", "Band gap (vdW-DF-cx): none, so it is a metal. The density of states at the Fermi level, averaged over about 0.1 eV, is 0.31 per eV per atom."]}, "run_times": {"this_calculation": ["The learned potential PET-OMat, first guess at the structure, which DFT may not use (6 atoms): 8 s on 4 vCPUs (Intel Xeon).", "VASP, vdW-DF-cx single point, 4 runs (6 atoms): from 19 s (6×6×6 k-mesh, light settings) to 54 s (6×6×6 k-mesh, spin-polarised, light settings) on 16 vCPUs, summing to 2.2 min.", "The learned potential PET-OMat, finite-difference Hessian to precondition DFT's relaxation (6 atoms): 8 s on 4 vCPUs (Intel Xeon).", "VASP, vdW-DF-cx relaxation (6 atoms, 6×6×6 k-mesh, 3 steps): 79 s on 16 vCPUs (AMD EPYC).", "VASP, vdW-DF-cx single point with band energies (6 atoms, 7×7×7 k-mesh, bands at 45 k-points): 52 s on 16 vCPUs (AMD EPYC).", "Together these used 71 vCPU-minutes."]}}